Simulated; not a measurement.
{"formula": "Na2Bi2PaSe6", "space_group": "C2/m", "property": "effective masses", "method": {"name": "r²SCAN+rVV10 without spin–orbit coupling or phonons, as the bare bands' conductivity masses, averaged over each edge's carriers at 300 K", "program": "The DFT code and BoltzTraP2 26.3.1", "known_error": "We have no test on magnets or on bands as narrow as its holes', whose masses depend strongly on the functional, and whose real carriers often hop as small polarons."}, "notes": ["A carrier's mass is the harmonic mean over directions.", "The distance to the next band is the least at one k-point, among the states within 0.1 eV of the edge.", "A density-of-states mass is that of one band with both spins which would hold as many carriers.", "The moments are held in their order, which a real crystal may have lost at 300 K. Another order, even of nearly the same energy, can halve or double a heavy mass.", "Values are capped at 50 mₑ. A heavier mass is only rough, and the interpolation's noise can make it far too light.", "In reality an actinide's 5f bands are much changed by spin–orbit coupling and by correlation, which are left out, so the figures for any edge that is made of them are only a rough guide.", "Coordinates of k are in the reciprocal axes of the conventional cell.", "The remaining notes are on the crystal's structure and ground state.", "Few compounds of Pa have been made, so a missing competing phase is likelier than usual.", "A partly filled 5f shell has several states in r²SCAN, and a calculation can end in one that is up to 0.1 eV per atom above the lowest, with another gap and another ranking of the magnetic orders.", "r²SCAN puts the filled 5f levels of protactinium too high and the empty ones too low, so the real gap may be much wider than r²SCAN's.", "The ground state's two gaps alone don't show whether spin–orbit coupling has inverted the bands.", "With spin–orbit coupling a gap in r²SCAN+rVV10 is usually too narrow, unless the bands are inverted, so it needn't be nearer the real one than the gap without.", "r²SCAN+rVV10 can choose the wrong magnetic order, or give one to a crystal that really has none."], "caution": "Some of these results are doubtful; see the notes after them.", "values": {"electron_mass_mₑ": 1.1, "electron_masses_by_direction_mₑ": {"at 2° from a": 0.64, "along b": 1.1, "at 2° from the normal to the ab plane": 5.2}, "electron_density_of_states_mass_mₑ": 2.1, "effective_density_of_conduction_states_at_300_K_per_cm3": 7.5e+19, "conduction_bottom_at": "Γ", "distance_to_the_next_conduction_band_of_its_spin_eV": 0.18, "distance_to_the_conduction_bottom_of_the_other_spin_eV": 0.02, "hole_mass_mₑ": "over 50", "hole_masses_by_direction_mₑ": {"at 6° from a": "over 50", "along b": "over 50", "at 6° from the normal to the ab plane": "over 50"}, "hole_density_of_states_mass_mₑ": 21, "effective_density_of_valence_states_at_300_K_per_cm3": 2.4e+21, "valence_top_at": "zone-boundary point k = (0, 1, 0)", "distance_to_the_next_valence_band_of_its_spin_eV": 1.38, "distance_to_the_valence_top_of_the_other_spin_eV": 1.38}, "structure": {"cell": {"a": 7.274, "b": 12.524, "c": 7.332, "beta": 109.99}, "sites": [["Na", "4g", 0, 0.1708, 0], ["Bi", "4h", 0, 0.3319, 0.5], ["Pa", "2c", 0, 0, 0.5], ["Se", "4i", 0.2402, 0, 0.2623], ["Se", "8j", 0.2447, 0.1647, 0.7377]], "relaxed_in": "r²SCAN+rVV10", "starting_structure": "a calculated one from the Alexandria database"}, "ground_state": {"method": "r²SCAN+rVV10", "program": "dft", "energy_above_hull_meV_per_atom": 16, "magnetic_order": "ferromagnetic", "kind_of_order_is_decided_in_this_method": false}, "notes_on_the_results": {"notes": ["Spin–orbit coupling, which is left out, takes much of r²SCAN+rVV10's gap, so the real masses may be far from these, and even several times lighter.", "Holes, whose edge lies at the zone-boundary point k = (0, 1, 0): 280 mₑ at 6° from a, 330 along b and 460 at 6° from the normal to the ab plane, with a harmonic mean of 340. Their density-of-states mass, that of one band with both spins which would hold as many carriers as all their valleys do, is 20.7 mₑ. At the edge's own wavevector, the next band of its spin lies 1.54 eV lower. Among the states within 0.1 eV of the edge, that vertical distance falls to about 1.38 eV. The other spin's edge lies about 1.38 eV lower.", "The gap of these bands, 0.80 eV, is well under HSE06's, 2.13, so their edges may be other states than the real ones, or have other shapes.", "The remaining notes are on the crystal's structure and ground state.", "The ground state's moments on protactinium are the spins alone, without the orbital moments that spin–orbit coupling brings. The real moments on protactinium, and their order, may be quite different, or they may vanish.", "The magnetic order is undecided, since the lowest states are too close to rank with confidence. The spins lie 7.2 Å or more apart and hardly couple, so they would be paramagnetic at all but the lowest temperatures."]}, "run_times": {"this_property": ["r²SCAN+rVV10 single point with band energies, 5 runs (11 atoms, 120 k-points, spin-polarised): from 13 s (bands at 60 k-points) to 2.9 min (bands at 320 k-points) on 16 vCPUs, summing to 6.6 min.", "BoltzTraP2, band interpolation and Boltzmann transport (11 atoms, 7 bands, 579 irreducible k-points): 9 s on 4 vCPUs (AMD EPYC).", "Together these used 1.8 vCPU-hours."]}}